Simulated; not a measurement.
{"formula": "TbRh2B2C", "space_group": "I4/mmm", "property": "orbital make-up of the electronic states", "method": {"name": "r²SCAN, with Löwdin's projections of the states", "program": "our DFT code", "known_error": "In our tests on 61 crystals, our DFT code and VASP agreed within 0.05 eV on a centre and 1 point on a share nine times in ten, but another choice of orbitals often changes a share by 10 to 60% of itself, and typically moves a centre by 0.1 eV, or by 0.3 for an early metal's d and 0.7 for a metal's p."}, "notes": ["Our DFT code projects the states on free atoms' orbitals, made orthogonal by Löwdin's method, and our own script averages over energy, so counts and shares are approximate.", "A shell's centre is the mean energy of the middle 80% of its filled states, over all its element's atoms, and its marks are the means around their 10% and 90% points. Its count includes its share of the bonds, so a formally empty shell has one too.", "Energies are from the Fermi level, and states are counted down to −12 eV, or −17 for Tb 5d, B 2p and C 2p. A shell may have gaps between its marks, so its centre is a mean and needn't be a level. Weight in a distant band can pull a mark far out, and the centre too.", "Densities of states are of both spins, and are converged to about 5%, except beside narrow peaks and in dips. Those at the Fermi level are averaged over about 0.1 eV, so beside a steep edge they take in its tail.", "The rest of the states lies in shells that aren't named, such as most elements' outer s, or in no orbital, as between the atoms. Most metals' empty p shells aren't projected on, so their neighbours' counts and shares take in part of that weight.", "The d shell of Tb is wide enough to take in part of the neighbours' states, so its weight in the filled states and at the Fermi level can be too high.", "The remaining notes are on the crystal's structure and ground state.", "Tb is calculated as trivalent, with its 4f electrons held in the core, so their moment and levels are left out. Its PAW file is pslibrary's, regenerated with an added f projector that was set by agreement with VASP."], "structure": {"cell": {"a": 3.776, "c": 10.315}, "sites": [["Tb", "2a", 0, 0, 0], ["Rh", "4d", 0, 0.5, 0.25], ["B", "4e", 0, 0, 0.3553], ["C", "2b", 0, 0, 0.5]], "relaxed_in": "r²SCAN", "starting_structure": "a calculated one from the Materials Project"}, "values": {"filled_shells": {"Tb 5d": {"electrons_per_atom": 1.8, "centre_eV": -3.21, "lower_mark_eV": -9.7, "upper_mark_eV": -0.6}, "Rh 4d": {"electrons_per_atom": 8.2, "centre_eV": -2.68, "lower_mark_eV": -5.5, "upper_mark_eV": -0.7}, "B 2p": {"electrons_per_atom": 2.4, "centre_eV": -4.55, "lower_mark_eV": -8.5, "upper_mark_eV": -1.7}, "C 2p": {"electrons_per_atom": 3.4, "centre_eV": -4.3, "lower_mark_eV": -9.1, "upper_mark_eV": -0.7}}, "states_at_the_fermi_level_per_eV_per_atom": 0.33, "mean_states_per_eV_per_atom_in_ranges_from_the_fermi_level": {"−1.5 to 0 eV": 0.79, "−0.3 to 0 eV": 0.39, "0 to 0.3 eV": 0.25, "0 to 1.5 eV": 0.19}, "shares_at_the_fermi_level_percent": {"Rh 4d": 51, "B 2p": 15, "C 2p": 14, "Tb 5d": 12, "the rest": 7}, "states_at_the_fermi_level_per_eV_per_atom_of_its_element": {"Tb 5d": 0.25, "Rh 4d": 0.51, "B 2p": 0.15, "C 2p": 0.28}}, "ground_state": {"method": "r²SCAN", "program": "our DFT code", "energy_above_hull_meV_per_atom": 0, "magnetic_order_without_4f_moments": "none"}, "notes_on_the_results": {"notes": ["Within 1.5 eV of the Fermi level the density of states, per eV and atom and averaged over about 0.1 eV, is highest (1.10) at −1.40 eV. It stays above half of that from −1.98 to −0.43 eV, which reaches beyond those 1.5 eV. Within 1.5 eV of the Fermi level it is lowest (0.15) at +1.20 eV."]}, "run_times": {"this_property": ["Our DFT code, r²SCAN single point with density of states (6 atoms, 10×10×10 k-mesh, 19×19×19 k-mesh for the density of states): 10 s on 16 vCPUs (AMD EPYC)."]}}